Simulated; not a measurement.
{"formula": "RbFe(SeO3)(SeO4)", "space_group": "R-3m", "property": "Bader charges", "method": {"name": "r²SCAN+U (U = 2.5 eV on Fe), with Bader's analysis of the density", "program": "our DFT code", "known_error": "In our tests on over 100 crystals, our DFT code's and VASP's mean charges of an element differed by 0.01 e in the median, and by about 0.3 e at most, in perchlorates, where our DFT code's match a calculation with all the electrons."}, "notes": ["Sites are numbered by element in the order of the structure's list, and are given only where an element's atoms differ by 0.05 e or more.", "A Bader charge is not an oxidation state: in a salt it's usually smaller, and in an alloy it also counts how the atoms share the space.", "Our own script averages the atoms' charges, and gives any maximum of the density on a bond between two like atoms of a non-metal or metalloid to those atoms.", "The remaining notes are on the crystal's structure and ground state.", "In our tests on oxides, the gap in r²SCAN with a U missed measured ones by 0.5 eV on average, and was about as often too wide as too narrow.", "r²SCAN+U can choose the wrong magnetic order, or give one to a crystal that really has none."], "caution": "The crystal's structure or ground state is in some doubt; see the notes after the results.", "values": {"mean_charges_e": {"Rb": 0.91, "Fe": 2.02, "Se": 2.55, "O": -1.15}, "charges_of_unlike_sites_e": {"Se1": 2.09, "Se2": 3.02, "O1": -1.08, "O2": -1.14, "O3": -1.18}, "mean_basin_volumes_Å3": {"Rb": 26.9, "Fe": 7.6, "Se": 11.6, "O": 16.3}}, "structure": {"cell": {"a": 5.447, "c": 40.867}, "sites": [["Rb", "3a", 0, 0, 0], ["Rb", "3b", 0, 0, 0.5], ["Fe", "6c", 0, 0, 0.0981], ["Se", "6c", 0, 0, 0.2289], ["Se", "6c", 0, 0, 0.385], ["O", "6c", 0, 0, 0.3455], ["O", "18h", 0.1594, 0.8406, 0.791], ["O", "18h", 0.1646, 0.8354, 0.6012]], "relaxed_in": "r²SCAN+U (U = 2.5 eV on Fe)", "starting_structure": "a measured one from the Crystallography Open Database"}, "ground_state": {"method": "r²SCAN+U", "program": "our DFT code", "energy_above_hull_meV_per_atom": 0, "magnetic_order": "antiferromagnetic"}, "notes_on_the_results": {"notes": ["The remaining notes are on the crystal's structure and ground state.", "A non-collinear magnetic order, of which none was calculated, is likely to be lower."]}, "run_times": {"this_property": ["Our DFT code, r²SCAN+U single point with Bader charges (44 atoms, 64 k-points, spin-polarised): 70 s on 16 vCPUs (AMD EPYC)."]}}